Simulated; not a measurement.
{"formula": "Pd4Pt", "space_group": "I4/m", "property": "optical response and colour of a metal", "method": {"name": "r²SCAN", "program": "dft", "known_error": "In our tests on 21 metals, its reflectance near 633 nm missed the measured one by 4 percentage points in the median, but by 19 to 28 in copper, TiN and AuAl₂, and in an earlier test by 38 in VN."}, "notes": ["The spectrum is that of independent particles, without local fields or spin–orbit coupling. The free electrons' damping isn't calculated, but taken as 0.1 eV. The transitions between bands are smeared by 0.1 eV, and their lifetimes, which would smooth peaks and dips, are left out.", "A reflectance is a flat surface's at normal incidence, and the colour is that of its mirror reflection in daylight. They and ε are means over polarisations. The film is free-standing and has that mean ε, and the sunlight is AM1.5G. The sphere is far smaller than the wavelength, and a value for a range is a mean over photon energy.", "These are the figures of the magnetic order that is given, and can change much with that order. The plasma energy and colour can be far off if the moments are false.", "The lowest plasmon is taken as the first energy at which ε₁ rises through zero with an ε₂ under 2, or under 5 if that zero is sharp.", "The remaining notes are on the crystal's structure and ground state.", "The magnetic orders were compared without spin–orbit coupling, which is strong on Pt, and can change which is lowest.", "r²SCAN can give a metal moments that are too large, or that the real one lacks, and can choose the wrong order."], "caution": "The crystal's structure or ground state is in some doubt; see the notes after the results.", "values": {"unscreened_plasma_energy_of_free_electrons_eV": 6.07, "polarisation_of_plasmon_and_onset": "none, as they are those of the mean ε", "lowest_plasmon_eV": null, "interband_onset_eV": null, "reflectance_percent": {"450 nm": 69, "550 nm": 72, "633 nm": 75, "650 nm": 76}, "permittivity_at_633_nm": {"ε1": -19, "ε2": 19}, "interband_ε2": {"0.5 eV": 103, "0.75 eV": 59, "1 eV": 45, "1.25 eV": 36, "1.5 eV": 31, "2 eV": 18, "3 eV": 9.8, "5 eV": 4.5}, "plasmonic_quality_−ε1/ε2_at_633_nm": 0.98, "colour_CIELAB": {"L*": 88, "a*": 1, "b*": 3, "C*": 3}, "sunlight_absorbed_by_an_opaque_piece_percent": 23, "daylight_through_a_10_nm_film_percent": 21, "width_of_hyperbolic_range_eV": 0.0, "absorption_of_a_small_sphere_in_water_um2_per_um3": {"400 to 700 nm": 13, "700 to 1350 nm": 2.6}, "mean_interband_ε2_from_800_to_2500_nm": 49}, "structure": {"cell": {"a": 6.19, "c": 3.92}, "sites": [["Pd", "8h", 0.2009, 0.3997, 0], ["Pt", "2a", 0, 0, 0]], "relaxed_in": "r²SCAN", "starting_structure": "a calculated one from the Alexandria database"}, "ground_state": {"method": "r²SCAN", "program": "dft", "energy_above_hull_meV_per_atom": 4, "magnetic_order": "ferromagnetic"}, "notes_on_the_results": {"notes": ["The free electrons' plasma energy is 6.07 eV (6.0 across c and 6.2 along c). The mean ε₁ first rises through zero at 7.57 eV, but with an ε₂ of 2.0 that is too damped to count as a plasmon. With such a loss a zero counts only if its width is under a fifth of its energy, and this one's width is 3.57 eV. The mean ε has no plasmon up to 24 eV.", "The mean ε₂ of the transitions between bands is already over 1 at 0.3 eV, the lowest energy that is looked at, so no onset is given.", "The absorption of a small sphere of it in water has no strong, clear peak between 0.5 and 5 eV, but rises to 112 μm² per μm³ by 5 eV. The sphere's plasmon needs ε₁ near −3.5 and a small ε₂.", "The remaining notes are on the crystal's structure and ground state.", "Learned potentials relaxed some other structures of this formula and put them higher, and DFT didn't calculate them, so one may still be lower.", "Spin–orbit coupling takes the ground state's density of states at the Fermi level from 1.29 to 1.59 per eV per atom. So large a change may come from a sharp peak, and is then unreliable."]}, "run_times": {"this_property": ["r²SCAN single point with independent-particle optics (5 atoms, 1,215 k-points, 96 bands, k·p interpolation between the k-points, spin-polarised): 4.1 min on 4 vCPUs (AMD EPYC)."]}}